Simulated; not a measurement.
{"formula": "Ba2Ir2SnSi", "space_group": "P4mm", "property": "relaxed structure and formation energy", "method": {"name": "r²SCAN+rVV10", "program": "dft", "known_error": "On layered crystals in our tests, it missed measured formation enthalpies by 0.08 eV per atom and volumes by 1.9% on average. Its competing phases and elements may have used any of our builds. Put on one zero, their energies agreed within 0.13 meV per atom in nine of ten, but about one magnetic run in fifty ended in another state."}, "notes": ["A learned potential took the relaxation's first steps, and DFT finished it. No distortion of lower symmetry was looked for, except any that an order of spins or orbitals brings, so the crystal may be unstable against one.", "In our tests the cohesive energies of 22 transition metals missed by 0.4 eV per atom on average, and a compound carries its elements' errors in proportion.", "The states at the Fermi level are averaged over about 0.1 eV.", "A label such as Ba1 counts that element's sites, in the structure's order.", "The formation energy is relative to bcc Ba, fcc Ir, grey Sn and diamond Si.", "Our list of phases has no other structure of this formula, so none was compared."], "structure": {"cell": {"a": 4.25, "c": 9.731}, "sites": [["Ba", "1a", 0, 0, 0], ["Ba", "1b", 0.5, 0.5, 0.4014], ["Ir", "2c", 0.5, 0, 0.7231], ["Sn", "1a", 0, 0, 0.5622], ["Si", "1b", 0.5, 0.5, 0.8321]], "relaxed_in": "r²SCAN+rVV10", "before_relaxation": {"source": "a calculated one from the Open Quantum Materials Database", "space_group": "P4mm", "cell": {"a": 4.288, "c": 9.809}, "sites": [["Ba", "1a", 0, 0, 0], ["Ba", "1b", 0.5, 0.5, 0.3985], ["Ir", "2c", 0.5, 0, 0.7234], ["Sn", "1a", 0, 0, 0.5606], ["Si", "1b", 0.5, 0.5, 0.8335]]}}, "values": {"formation_energy_eV_per_atom": -0.64, "energy_above_hull_meV_per_atom": 114, "cohesive_energy_eV_per_atom": 5.29, "band_gap_eV": 0.0, "states_at_fermi_level_per_eV_per_atom": 0.43, "unenhanced_sommerfeld_coefficient_mJ_per_K2_per_mol_of_atoms": 1.01, "density_g_per_cm3": 7.62, "volume_Å3_per_atom": 29.29, "magnetic_order": "antiferromagnetic", "kind_of_order_is_decided_in_this_method": false, "net_moment_μB_per_formula_unit": 0.0, "dimensions_of_bonding": 2, "is_polar": true, "nearest_neighbours_Å": {"Ir–Si": 2.38, "Ir–Sn": 2.64, "Ba–Sn": 3.39, "Ba–Si": 3.42}, "neighbours": {"Ba1": "4 Si at 3.42 Å, 4 Ir at 3.43 Å, 4 Ba at 4.25 Å and 1 Sn at 4.26 Å", "Ba2": "4 Sn at 3.39 Å, 4 Ir at 3.78 Å, 1 Si at 4.19 Å and 4 Ba at 4.25 Å", "Ir": "2 Si at 2.38 Å (127° apart), 2 Sn at 2.64 Å, 4 Ir at 3.00 Å and 2 Ba at 3.43 Å", "Sn": "4 Ir at 2.64 Å and 4 Ba at 3.39 Å", "Si": "4 Ir at 2.38 Å and 4 Ba at 3.42 Å"}, "shortest_distances_of_other_pairs_Å": {"Sn–Si": 3.99}, "lowest_mixture_of_other_formulas": [{"formula": "BaIr2Si2", "space_group": "P2_1/c", "share_of_atoms": 0.417, "formation_energy_eV_per_atom": -0.934, "structure_is_from": "the Materials Project"}, {"formula": "BaSn", "space_group": "Cmcm", "share_of_atoms": 0.333, "formation_energy_eV_per_atom": -0.87, "structure_is_from": "the Materials Project"}, {"formula": "BaIr2", "space_group": "P4_332", "share_of_atoms": 0.25, "formation_energy_eV_per_atom": -0.299, "structure_is_by_analogy": true}], "energy_above_that_mixture_meV_per_atom": 114}, "notes_on_the_results": {"notes": ["The hull is built from a list of measured and predicted phases of these elements, in the same method. Most of those were relaxed by a learned potential and then loosely by DFT, which in a few left the potential's cell as it was. Unlike the crystal, the competing phases and elements weren't searched for opposed orders of spins that no one atom holds, which could lower some of them.", "The strongest bonds, judged by their lengths, form layers, and the shortest contact between those is Ba–Ba at 4.93 Å.", "The magnetic order is undecided, since the lowest states are too close to rank with confidence. Each spin is spread over several atoms or lies between them. The spin density's absolute value adds up to 0.74 μB per formula unit, and the moments within atomic spheres, without their signs, to 0.13. The state that counts as parallel spins has a net moment of 0.77 μB per formula unit. DFT often gives a metal weak moments that the real one lacks, so this one's may not be real.", "Its bands and formation energy have no values with spin–orbit coupling, since the run with it ended with other moments than the run without, which may or may not be the coupling's doing. Those runs have no gap, with the coupling or without it."]}, "run_times": {"relaxation_and_ground_state": ["The learned potential PET-MAD, first guess at the structure, which DFT may not use (6 atoms): 13 s on 4 vCPUs (AMD EPYC).", "r²SCAN+rVV10 single point, 8 runs: from 6 s (6 atoms, 196 k-points, light settings) to 38 s (12 atoms, 98 k-points, spin-polarised, light settings) on 4 vCPUs (AMD EPYC), summing to 2.7 min.", "r²SCAN+rVV10 single point, 2 runs (12 atoms, 108 k-points, spin-polarised, light settings): 24 to 30 s each on 16 vCPUs (AMD EPYC).", "r²SCAN+rVV10 relaxation, 3 runs (6 atoms): from 14 s (486 k-points, 6 steps) to 20 s (486 k-points, spin-polarised, 5 steps) on 16 vCPUs (AMD EPYC), summing to 54 s.", "r²SCAN+rVV10 relaxation (6 atoms, 216 k-points, 6 steps): 18 s on 4 vCPUs (AMD EPYC).", "r²SCAN+rVV10 single point, 22 runs (spin-polarised): from 14 s (6 atoms, 150 k-points, light settings) to 5.6 min (12 atoms, 648 k-points) on 4 vCPUs (Intel Xeon), summing to 30 min.", "r²SCAN+rVV10 single point, 2 runs (12 atoms, 64 k-points, spin-polarised, light settings): 1.9 to 2.1 min each on 4 vCPUs (Intel Xeon).", "r²SCAN+rVV10 relaxation (12 atoms, 256 k-points, spin-polarised, 4 steps): 3.1 min on 4 vCPUs (Intel Xeon).", "r²SCAN+rVV10 single point with band energies (12 atoms, 256 k-points, bands at 77 k-points, spin-polarised): 4.9 min on 4 vCPUs (Intel Xeon).", "r²SCAN+rVV10 single point with density of states (12 atoms, 50 k-points, 400-point k-mesh for the density of states, spin-polarised): 91 s on 4 vCPUs (Intel Xeon).", "r²SCAN+rVV10+SOC single point with density of states (12 atoms, 50 k-points, 400-point k-mesh for the density of states): 21 min on 4 vCPUs (Intel Xeon).", "Together these used 4.9 vCPU-hours."]}}